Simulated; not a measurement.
{"material": "amorphous Hf₈₀Lu₂₀ oxynitride with 50% N", "nominal_atomic_percent": {"Hf": 31.75, "Lu": 7.94, "N": 30.16, "O": 30.16}, "how_its_cells_were_made": "The learned potential PET-MAD-S 1.6 cooled 6 melts of about 99 atoms (starting temperature 4200 to 4500 K) at 99 to 830 K/ps, with its pressure corrected to DFT's, to 45% of their starting temperature, and then to 300 K in a few ps. VASP, in r²SCAN+rVV10 without spin, then relaxed each glass's atoms and volume at 0 K. Springs kept the hot anions from pairing. So fast a quench leaves more disorder than a real glass has, and the composition may really crystallise or unmix.", "cell": "Number 5 of 6. One cell's values scatter about the glass's.", "atoms_in_the_cell": {"Hf": 31, "Lu": 7, "N": 29, "O": 29}, "structure": {"method": "A learned potential's quench, last relaxed in r²SCAN+rVV10 by our DFT code.", "cubic_cell_side_angstrom": 10.803, "positions_angstrom": {"Hf": [[2.38, 3.91, 0.76], [5.65, 0.65, 4.19], [7.77, 1.06, 1.04], [9.94, 3.99, 1.16], [1.25, 1.49, 9.09], [3.95, 0.48, 7.5], [1.29, 1.76, 5.77], [4.54, 6.32, 0.93], [4.42, 3.84, 3.5], [7.02, 4.25, 1.13], [3.29, 9.25, 4.53], [1.18, 9.58, 7.45], [7.22, 7.82, 10.61], [1.84, 7.48, 2.19], [9.42, 7.21, 1.87], [5.14, 6.87, 4.12], [9.93, 9.83, 10.8], [9.43, 2.08, 3.99], [9.27, 7.89, 8.23], [6.06, 7.75, 7.09], [3.25, 6.38, 6.7], [0.01, 9.83, 3.17], [4.51, 1.59, 0.18], [1.37, 4.62, 3.97], [7.75, 9.46, 3.34], [3.5, 8.95, 9.68], [10.74, 7.34, 4.98], [9.22, 2.55, 9.01], [9.13, 10.54, 6.45], [10.5, 4.66, 6.9], [5.13, 9.44, 1.88]], "Lu": [[6.99, 2.54, 6.38], [1.41, 6.28, 9.46], [6.95, 5.02, 8.76], [2.3, 1.47, 2.77], [6.78, 10.63, 8.62], [3.83, 3.87, 8.52], [7.96, 5.37, 4.21]], "N": [[0.13, 3.39, 5.22], [0.23, 0.64, 7.16], [9.27, 7.68, 10.68], [2.77, 2.5, 10.12], [0.55, 0.86, 4.02], [6.49, 0.2, 2.33], [3.95, 7.9, 2.7], [3.84, 2.75, 1.84], [6.38, 2.39, 0.34], [6.26, 5.73, 10.8], [1.48, 8.56, 4.0], [7.19, 8.07, 1.96], [7.4, 7.12, 8.62], [0.37, 6.19, 2.95], [4.91, 6.04, 7.76], [9.43, 8.35, 3.71], [7.77, 9.26, 7.19], [8.6, 3.89, 10.39], [5.78, 5.25, 2.77], [8.67, 5.31, 2.07], [10.34, 1.14, 10.21], [4.23, 7.92, 5.76], [8.82, 2.5, 2.13], [2.44, 10.54, 8.92], [10.39, 8.71, 6.46], [8.25, 0.5, 4.74], [0.52, 8.93, 1.42], [3.88, 0.06, 3.39], [7.77, 10.07, 10.43]], "O": [[9.2, 10.47, 2.0], [0.7, 4.88, 0.09], [2.66, 2.89, 4.35], [10.69, 9.19, 9.04], [0.94, 3.3, 2.24], [3.99, 10.43, 0.5], [1.27, 5.86, 5.64], [10.47, 6.27, 8.19], [2.63, 7.5, 0.16], [5.8, 3.47, 7.78], [4.97, 9.3, 8.26], [9.43, 5.93, 5.63], [3.82, 5.38, 4.83], [5.03, 1.13, 9.03], [0.2, 3.17, 8.31], [2.92, 5.36, 2.25], [2.39, 7.87, 8.15], [8.17, 3.43, 4.82], [8.17, 1.23, 7.74], [2.14, 5.02, 7.9], [8.61, 3.95, 7.51], [5.88, 9.25, 4.16], [2.62, 10.41, 6.1], [3.52, 5.13, 10.39], [6.74, 6.76, 5.34], [2.8, 2.13, 7.28], [5.58, 0.64, 6.3], [5.11, 8.2, 0.12], [5.64, 2.64, 4.48]]}}, "density": {"method": "The volume that VASP's r²SCAN+rVV10 gave after the learned potential's quench.", "known_error": "It was 4% from the measured density (root mean square) in 45 oxide glasses and dense films.", "g_per_cm3": 10.0}, "thermal_conductivity": {"method": "Calculated by the harmonic theory of Allen and Feldman, in r²SCAN+rVV10 without spin, by our plane-wave PAW DFT code. That relaxed the cell's atoms again at its volume, to 0.003 eV/Å, and found its force constants by perturbation theory, at 500 eV and Γ. They were interpolated to 4×4×4 wavevectors, with the long-ranged forces of the Born charges. A mode's diffusivity sums its couplings to the others by the heat flux, and we gave that sum's delta function a Gaussian's standard deviation of 1.1 meV, which is four spacings of the lower half of the modes. The modes have Bose–Einstein statistics, and the structure is frozen at every temperature. Anharmonicity, the long free paths of sound waves, any electrons' heat and a film's interfaces are left out.", "known_error": "It usually reads low, and it failed its check on films. For about 55 bulk oxide glasses at room temperature, it gave a median 0.8 of the measured value, and 0.65 to 1.1 for eight in ten. About a quarter of those were measured as diffusivities, which we multiplied by our own heat capacities. For 19 oxide and nitride films the median was 0.8 too, but that range was 0.5 to 1.6, and it predicted the changes between one laboratory's films no better than assuming none. In–Zn and In–Ga–Zn oxides read 0.45 to 0.75, and no oxide of Hf or Zr could be checked. Other temperatures are nearly unchecked, and the cold values can be much lower still, as Si₃N₄'s was at 100 K.", "at_300_k_w_per_m_k": 0.78, "along_x_y_and_z_at_300_k_w_per_m_k": [0.779, 0.79, 0.773], "by_temperature_w_per_m_k": {"100 K": 0.413, "150 K": 0.547, "200 K": 0.65, "250 K": 0.726, "300 K": 0.78, "400 K": 0.849, "500 K": 0.886, "600 K": 0.909}}, "dielectric_response": {"method": "Perturbation theory in r²SCAN+rVV10 by our DFT code, on a shifted 2×2×2 mesh, with the ions' part from the harmonic modes at Γ. One soft mode can dominate that part in a cell.", "known_error": "These weren't themselves checked against measurements. In 356 oxide cells both constants were a median 2% above those of a method in VASP, whose static constant erred by about 25% against measured oxides. That one was 1.6 to 1.8 times too high for five of nine films with much La or Zr, and only 0.4 to 0.6 of the four highest measured constants, those of Nb₂O₅, SrTa₂O₆, LaLuO₃ and a bismuth borate.", "electronic_dielectric_constant": 5.96, "static_dielectric_constant": 28.3, "mean_born_charges_e": {"Hf": 4.83, "Lu": 3.87, "N": -3.34, "O": -2.76}}, "notes_on_the_results": {"remarks": ["3 of the 6 melts showed Bragg peaks at first, and ended amorphous only when cooled again, faster."]}, "run_times": ["r²SCAN+rVV10 relaxation, perturbation theory with a field and Allen–Feldman sums in our DFT code (96 atoms): 926 s on 16 vCPUs (AMD EPYC)."]}